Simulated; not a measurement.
{"formula": "Mg2GeO4", "space_group": "Fd-3m", "property": "point defect", "of": {"defect": "interstitial H"}, "method": {"name": "r²SCAN supercell at one k-point, searched from several starting structures in PBEsol, corrected for its size, and set against HSE06's band edges", "program": "VASP 6.6.1, with our DFT code for the band edges and the permittivity, and pydefect 0.10.1 for the correction", "known_error": "This sort of defect wasn't checked systematically, but donors' levels deeper than 0.1 eV were 0.4 eV from measured ones on average, and anion vacancies' 0.6 eV; formation energies were 0.5 eV off for Schottky and Frenkel pairs, nearly all in halides, and a like calculation of neutral oxygen vacancies was 0.8 eV off."}, "notes": ["Charges from +1 to −1 were calculated, in a supercell of 84 atoms whose images lie 10.1 Å apart. There, at one mean-value k-point, away from Γ, VASP relaxed ten defect structures with PBEsol, and then, with r²SCAN, the best at each charge that the defect held. A relaxation stops, often at its first step in the second functional, once it is predicted to gain under 4 meV more in the first or 8 meV in the second, and that gain is counted. One that runs out of steps may have up to 50 meV left. The size correction (after Kumagai and Oba) uses a static permittivity of 8.0.", "Only its likeliest places were calculated, so a lower one may have been missed. Only the nearest neighbours are listed, so longer bonds may be left out. HSE06 often makes so wide a gap too narrow, by a few tenths of an eV or, in the widest, by over 2 eV, so levels may lie further from one edge or both than is given, and one just inside the true gap may be missed. The edges' error also passes into the formation energies of charged states, and of those with a shallow or localised carrier.", "The remaining notes are on the crystal's structure and ground state.", "The measured crystal that matches it was made under high pressure, and may be only metastable at normal pressure.", "The gap in r²SCAN is typically 20 to 30% too narrow, by our tests."], "caution": "Some of these results are doubtful; see the notes after them.", "values": {"host_band_gap_eV": 5.22, "stable_charges": null, "transition_levels": [{"charges": "+1/0", "above_valence_band_eV": null, "below_conduction_band_eV": null}, {"charges": "0/-1", "above_valence_band_eV": null, "below_conduction_band_eV": null}], "formation_energy_with_fermi_level_at_valence_band_top_eV": {"+1": -1.52, "0": null, "-1": 7.2}, "formation_energy_with_fermi_level_in_mid_gap_eV": 1.09, "growth_for_these_energies": {"favours_the_defect": "most", "chemical_potentials_from_elements_at_0_K_eV": {"H": -0.71}, "in_equilibrium_with": ["H₂ gas at 1000 K and 1 bar"]}, "unpaired_electrons": {"+1": 0, "0": 1, "-1": 0}}, "structure": {"origin_choice": 2, "cell": {"a": 8.248}, "sites": [["Mg", "16c", 0, 0, 0], ["Ge", "8b", 0.375, 0.375, 0.375], ["O", "32e", 0.2502, 0.2502, 0.2502]], "relaxed_in": "r²SCAN", "starting_structure": "a measured one from the Crystallography Open Database"}, "ground_state": {"method": "r²SCAN", "program": "our DFT code", "energy_above_hull_meV_per_atom": 0, "magnetic_order": "none"}, "notes_on_the_results": {"notes": ["Aligned by the mean electrostatic potential, HSE06's valence-band top lies 0.84 eV below r²SCAN's, and its conduction-band bottom 0.25 eV above r²SCAN's, whose gap is 4.13 eV with the supercell's settings. Unless it is said below, a deep level stays put while those edges move, so its depth changes by that edge's shift.", "The charges' crossing (+1/−1) lies 4.36 eV above the valence-band top.", "At a charge of +1, it has 1 O at 1.01 Å. At a charge of −1, it has 2 Ge at 1.63 Å. At a charge of 0 the defect has the localised electron. 38% of its orbital is on one Ge, with 52% in all on four O nearby. The Ge's 4 bonds to O, of 1.76 to 1.90 Å, lengthen by between 0.08 and 0.44 Å.", "The following capture's numbers are only for information, and aren't settled, since the energy of one of its two charges isn't. At a charge of 0 the defect can capture a hole from the valence-band top, which frees 4.24 eV. The atoms then move, by 2.3 amu^½ Å in mass-weighted distance, and give 2.00 eV to phonons, so the emission peaks at 2.24 eV. Of that relaxation, 0.38 eV is the correction for the cell's size, mostly for the ions' polarisation beyond it. The motion and its forces are only those within the cell. By the forces that set off that motion, the phonons' mean energy is 72 meV, and so the Huang–Rhys factor is 28. That makes the band 0.90 eV wide at half its height in the cold, and 0.95 eV at 300 K. The two states' parabolas cross 0.63 eV up, which is the classical barrier to capture without light. Any error in HSE06's gap passes into these energies.", "At a charge of 0 the electron is loosely trapped. In our tests such ones came out up to 1.1 eV deeper than in HSE06, so that charge's energy and levels aren't settled.", "These numbers aren't settled, and are only for information. The charges that came out stable are +1, 0 and −1. With the Fermi level at the valence-band top, the formation energy came out at 2.72 eV at a charge of 0. A localised carrier's energy is from an orbital of the distorted cell without it, and moves with its band edge from r²SCAN to HSE06. Counted from the valence-band top, the runs put the level (+1/0) at 4.24 eV and the level (0/−1) at 4.48 eV.", "H₂ is taken as no richer than at 1000 K and 1 bar, and all else is at 0 K. Steam and hydrogen's other gaseous compounds are counted only as solids at 0 K, so in a crystal that hydrogen reduces easily the true formation energy is higher. With the Fermi level less than 1.52 eV above the valence-band top its energy is below zero, so it would form until it had pushed the Fermi level back.", "The remaining notes are on the crystal's structure and ground state.", "Learned potentials relaxed some other structures of this formula and put them higher, and DFT didn't calculate them, so one may still be lower."]}, "run_times": {"this_property": ["Our DFT code, r²SCAN single point (14 atoms, 4×4×4 k-mesh): 2 s on 4 vCPUs (AMD EPYC).", "Our DFT code, HSE06 single point (14 atoms, 4×4×4 k-mesh): 8 s on 16 vCPUs (AMD EPYC).", "Our DFT code, r²SCAN single point with band energies (14 atoms, 5×5×5 k-mesh, bands at 4 k-points): 2 s on 4 vCPUs (AMD EPYC).", "Our DFT code, r²SCAN DFPT Γ-point phonons, permittivity and Born charges with their ground state (14 atoms, 4×4×4 k-mesh, 4×4×4 k-mesh for the field's response in a reduced basis): 1.7 min on 16 vCPUs (Intel Xeon).", "pydefect, finite-size charge corrections, 15 runs: 2 to 3 s each on 4 vCPUs (Intel Xeon), summing to 32 s.", "Its runs, timed or not, include those on the perfect crystal, and any on an element, but not those behind its hull of competing phases."]}}